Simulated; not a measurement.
{"formula": "CsNaMnS3", "space_group": "Cmcm", "property": "band gap", "method": {"name": "HSE06, without phonons or spin–orbit coupling", "program": "dft", "known_error": "In our tests on 44 magnetic insulators of 3d metals, HSE06 missed the measured gap, mostly an edge of absorption, by 0.7 eV on average, and was usually too wide."}, "notes": ["The least direct gap is taken within one spin.", "HSE06's band edges were sought on its k-mesh, at points where the ground state's bands lie at or near their edges, and where its own levels pointed to a narrower gap. So a place that symmetry doesn't fix is usually taken from those bands, and is only rough.", "HSE06 can hold up moments and open a false gap in a compound that is really a metal, as many with one d electron or a mixed valence are.", "Coordinates of k are in the reciprocal axes of the conventional cell.", "The remaining notes are on the crystal's structure and ground state.", "Without a U, r²SCAN+rVV10 can turn an insulating sulfide or selenide with moments into a metal, as r²SCAN did GaV₄S₈ in our tests, though most such metals had no gap in HSE06 either.", "r²SCAN+rVV10 can give a metal moments that are too large, or that the real one lacks, and can choose the wrong order."], "caution": "The crystal's structure or ground state is in some doubt; see the notes after the results.", "values": {"band_gap_eV": 0.14, "gap_type": "indirect, but nearly direct", "valence_top_at": "near k = (0.07, 0.03, 0.12)", "conduction_bottom_at": "near k = (0, 0.27, 0.13)", "least_direct_gap_eV": 0.15, "least_direct_gap_at": "near k = (0.02, 0.01, 0.13)"}, "structure": {"cell": {"a": 7.06, "b": 12.743, "c": 6.668}, "sites": [["Cs", "4c", 0, 0.2431, 0.25], ["Na", "4c", 0, 0.9214, 0.25], ["Mn", "4c", 0, 0.5423, 0.25], ["S", "4c", 0, 0.7125, 0.25], ["S", "8e", 0.2836, 0, 0]], "relaxed_in": "r²SCAN+rVV10", "starting_structure": "a calculated one from the Alexandria database"}, "ground_state": {"method": "r²SCAN+rVV10", "program": "dft", "energy_above_hull_meV_per_atom": 81, "band_gap_eV": 0.0, "magnetic_order": "ferromagnetic", "kind_of_order_is_decided_in_this_method": false}, "notes_on_the_results": {"notes": ["At their nearest, the two edges' k-points lie 0.14 Å⁻¹ apart.", "Both edges belong to the majority spin.", "The remaining notes are on the crystal's structure and ground state.", "The magnetic order is undecided, since the lowest states are too close to rank with confidence.", "The gap depends on the order: in r²SCAN+rVV10 and on the same k-points, another state, with opposed spins and no net moment, has a gap of 0.34 eV."]}, "run_times": {"this_property": ["HSE06 single point with band energies, 5 runs (12 atoms, 60 k-points, spin-polarised): from 60 s (bands at 15 k-points) to 86 s (bands at 21 k-points) on 16 vCPUs (Intel Xeon), summing to 6.2 min.", "HSE06 single point with band energies (12 atoms, 60 k-points, bands at 12 k-points, spin-polarised): 39 s on 32 vCPUs (Intel Xeon).", "PBEsol+U single point, 2 runs (12 atoms, 8 k-points, spin-polarised): 5 to 6 s each on 4 vCPUs.", "PBEsol+U search for the lowest filling of the orbitals (12 atoms, 8 k-points, spin-polarised, light settings): 4 s on 4 vCPUs (AMD EPYC).", "Together these used 2.0 vCPU-hours."]}}